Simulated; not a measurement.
{"formula": "Y5Co2Al", "space_group": "I4/mcm", "property": "orbital make-up of the electronic states", "method": {"name": "r²SCAN, with Löwdin's projections of the states", "program": "our DFT code", "known_error": "In our tests on 61 crystals, our DFT code and VASP agreed within 0.05 eV on a centre and 1 point on a share nine times in ten, but another choice of orbitals often changes a share by 10 to 60% of itself, and typically moves a centre by 0.1 eV, or by 0.3 for an early metal's d and 0.7 for a metal's p."}, "notes": ["Our DFT code projects the states on free atoms' orbitals, made orthogonal by Löwdin's method, and our own script averages over energy, so counts and shares are approximate.", "A shell's centre is the mean energy of the middle 80% of its filled states, over all its element's atoms, and its marks are the means around their 10% and 90% points. Its count includes its share of the bonds, so a formally empty shell has one too.", "Energies are from the Fermi level, and states are counted down to −12 eV, or −17 for Y 4d and Al 3p. A shell may have gaps between its marks, so its centre is a mean and needn't be a level. Weight in a distant band can pull a mark far out, and the centre too.", "Densities of states are of both spins, and are converged to about 5%, except beside narrow peaks and in dips. Those at the Fermi level are averaged over about 0.1 eV, so beside a steep edge they take in its tail.", "The rest of the states lies in shells that aren't named, such as most elements' outer s, or in no orbital, as between the atoms. Most metals' empty p shells aren't projected on, so their neighbours' counts and shares take in part of that weight.", "The d shell of Y is wide enough to take in part of the neighbours' states, so its weight in the filled states and at the Fermi level can be too high.", "The remaining notes are on the crystal's structure and ground state.", "r²SCAN puts the magnetic metals Cr, Fe and Co too low in energy beside many of their compounds, so one that has been made can seem unstable, most of all where that element is among its competing phases.", "r²SCAN can give a metal moments that are too large, or that the real one lacks, and can choose the wrong order."], "caution": "The crystal's structure or ground state is in some doubt; see the notes after the results.", "structure": {"cell": {"a": 7.607, "c": 13.63}, "sites": [["Y", "4c", 0, 0, 0], ["Y", "16l", 0.1674, 0.6674, 0.1384], ["Co", "8h", 0.3954, 0.8954, 0], ["Al", "4a", 0, 0, 0.25]], "relaxed_in": "r²SCAN", "starting_structure": "a calculated one from the Alexandria database"}, "values": {"filled_shells": {"Y 4d": {"electrons_per_atom": 2.1, "centre_eV": -1.59, "lower_mark_eV": -3.5, "upper_mark_eV": -0.3}, "Co 3d": {"electrons_per_atom": 7.8, "centre_eV": -2.05, "lower_mark_eV": -3.3, "upper_mark_eV": -0.8}, "Al 3p": {"electrons_per_atom": 2.7, "centre_eV": -1.57, "lower_mark_eV": -3.1, "upper_mark_eV": -0.4}}, "states_at_the_fermi_level_per_eV_per_atom": 0.62, "mean_states_per_eV_per_atom_in_ranges_from_the_fermi_level": {"−1.5 to 0 eV": 1.03, "−0.3 to 0 eV": 0.6, "0 to 0.3 eV": 0.94, "0 to 1.5 eV": 1.24}, "shares_at_the_fermi_level_percent": {"Y 4d": 61, "Co 3d": 14, "Al 3p": 8, "the rest": 16}, "states_at_the_fermi_level_per_eV_per_atom_of_its_element": {"Y 4d": 0.61, "Co 3d": 0.34, "Al 3p": 0.42}}, "ground_state": {"method": "r²SCAN", "program": "our DFT code", "energy_above_hull_meV_per_atom": 46, "magnetic_order": "antiferromagnetic"}, "notes_on_the_results": {"notes": ["Within 1.5 eV of the Fermi level the density of states, per eV and atom and averaged over about 0.1 eV, is highest (1.42) at +1.30 eV. Within 1.5 eV of the Fermi level it is lowest (0.57) at −0.10 eV.", "The remaining notes are on the crystal's structure and ground state.", "In its magnetic order, a distortion strains the crystal by up to 0.5%, which is averaged out in the structure that is given."]}, "run_times": {"this_property": ["Our DFT code, r²SCAN single point with density of states (32 atoms, 100 k-points, 384-point k-mesh for the density of states, spin-polarised): 3.7 min on 32 vCPUs (AMD EPYC)."]}}